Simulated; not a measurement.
{"fragment": "CH3C(CH)NC(CH3)(O)O", "formula": "C5H7NO2", "face": "Cu(111)", "about": "Part of a network of reactions for the thermal atomic layer deposition of Cu on itself. The slab was cut from the crystal at rev-vdW-DF2's lattice (a = 3.608 Å), and is 6.2 Å thick, with its lowest 50% of atoms held. In rev-vdW-DF2's tests of this slab with Cl, CO and an adatom, a finer k-mesh than the energies' moved an energy of adsorption by up to 0.02 eV (1.4%), a wider cell (where the site was the same) by 0.03 eV (2.2%), and more held layers by 0.04 eV (3.0%), where the percentages are of those energies' mean size.", "method": "Plane-wave PAW DFT. rev-vdW-DF2 made the structures and vibrations, from starts that learned potentials proposed, and r²SCAN+rVV10, optB88-vdW and RPBE are single points on those structures. optB88-vdW is close kin to rev-vdW-DF2, so their agreement shows little, and RPBE has no dispersion, so it binds large fragments too weakly. A star marks what is adsorbed. Each fragment is alone in its cell on a clean face, where a film that grows is crowded and rough. Energies are electronic, with no zero-point energy unless they say so. The slab is Cu64, with its lowest 32 atoms held, in a cell of 0.90 nm² by 22.5 Å, with a dipole correction. Its k-mesh is 2×2 shifted for structures and 4×4 shifted for energies, which are extrapolated from a Gaussian smearing of 0.2 eV. Each energy had a search for lower electronic states. rev-vdW-DF2's also tested for a magnet, and the other methods have spin only where it found one. Free molecules and solids were relaxed in rev-vdW-DF2 too, in cells and meshes of their own, and each method has one cutoff for them and the slab. Atoms count as bonded within 1.22 times the sum of their covalent radii plus 0.1 Å, and hollows of different stacking aren't told apart. Wavenumbers are with the slab held still, so by the reduced mass the stretch of a bond to one of its atoms is too low, by up to about half where that atom is much the lighter.", "search": "The learned potential PET-MAD relaxed 112 starts, which were made by docking it at random sites. It then tried 96 changes to the lowest. Another learned potential relaxed 144 more starts. DFT relaxed 5 of the proposed structures.", "known_errors": ["Against 9 binding energies of H, O and small molecules on Ru, Rh and Ir, derived from measurements, the mean absolute error was 0.33 eV (29% of the mean size) in rev-vdW-DF2, 0.49 (43%) in r²SCAN+rVV10, 0.33 (29%) in optB88-vdW and 0.29 (25%) in RPBE. In rev-vdW-DF2, all of them were too strong. RPBE's error is mostly that of NH₃ and two alkanes, which it binds too weakly or not at all. In rev-vdW-DF2, 7 differences between them of over 0.2 eV (0.61 on average) were 25% off, and 100% had the right sign. So rev-vdW-DF2 missed our pass mark (0.2 eV and 25%, with differences under 50% off and 85% right in sign). Trends between faces are barely tested. No measured case had a halogen, a precursor or a large ligand, or was on Mo or a compound.", "A random 75 early fragments were searched again, about three times as hard and from another seed. In rev-vdW-DF2 that found a state over 0.1 eV lower (3% of a mean formation energy) in 6 of them, by at most 0.8 eV. The larger ones among them had had about 50 to 65 starts on PET-MAD, where later ones have 112."], "first_starts_that_became_something_else_on_PET-MAD": {"CH3C(CH)NC(CH3)O* + O*": 14, "CH3C(CH)N* + CH3C(O)O*": 10, "cyclo[C(CH3)(O)NC(CH3)CHO]*": 8, "CH3C(O)NC(CH3)CHO*": 2, "others": 5}, "formation_energy_eV": {"reaction": "5 CH4(g) + NH3(g) + 2 H2O(g) → CH3C(CH)NC(CH3)(O)O* + 10 H2(g)", "rev-vdW-DF2": 6.89, "r²SCAN+rVV10": 7.09, "optB88-vdW": 6.69, "RPBE": 9.65, "range": "2.96 eV, 39% of their mean size (0.40 eV without RPBE)", "signs": "agree"}, "in_rev-vdW-DF2": {"bonded": "C to 2 Cu; N to 1 Cu; O to 2 Cu (×2)", "bonds_to_the_slab_Å": {"C1–Cu(s)": [2.0, 2.04], "N8–Cu(s)": [1.95], "O14–Cu(s)": [1.99, 2.18], "O15–Cu(s)": [1.99, 2.05]}, "own_bonds_Å": {"C1–C3": 1.45, "C3–C4": 1.51, "C3–N8": 1.33, "N8–C9": 1.47, "C9–C10": 1.52, "C9–O14": 1.42, "C9–O15": 1.43}, "bader_charge_e": -1.64, "bader_charges_e": {"C1": -0.43, "C3": 0.55, "C4": 0.02, "N8": -1.1, "C9": 1.22, "C10": 0.04, "O14": -1.03, "O15": -1.04}, "work_function_eV": {"clean": 5.02, "with_it": 4.4}, "d_band_centre_of_the_bonded_atoms_when_clean_eV": -2.44, "largest_move_of_a_slab_atom_Å": 0.15, "wavenumbers_cm-1": "53 83 114 140 184 222 227 243 268 299 325 350 433 455 497 529 572 615 661 711 759 790 812 925 989 1003 1038 1064 1145 1160 1244 1342 1347 1414 1422 1429 1438 1456 2951 2956 2965 3016 3039 3046 3065", "poses_and_their_eV_above_it_on_the_structures_mesh": [["C to 2 Cu; N to 1 Cu; O to 2 Cu (×2)", 0.0], ["C to 2 Cu; N to 1 Cu; O to 2 Cu (×2)", 0.03], ["C to 2 Cu; N to 1 Cu; O to 2 Cu (×2)", 0.08], ["C to 3 Cu; C to 1 Cu (×2); N to 1 Cu; O to 3 Cu (×2)", 0.18], ["C to 3 Cu; C to 1 Cu (×2); N to 1 Cu; O to 2 Cu; O to 3 Cu", 0.28]], "structure_Å": "C1 0.00 0.00 1.56; H2 -0.81 0.43 2.17; C3 1.18 -0.25 2.35; C4 1.27 0.40 3.71; H5 2.12 1.10 3.74; H6 1.42 -0.35 4.51; H7 0.36 0.96 3.93; N8 2.15 -0.99 1.84; C9 3.56 -1.11 2.24; C10 3.87 -1.24 3.73; H11 3.25 -2.02 4.19; H12 4.93 -1.53 3.81; H13 3.74 -0.29 4.26; O14 4.23 0.01 1.69; O15 4.07 -2.28 1.61; Cu(s) -0.38 -1.28 0.08; Cu(s) 0.91 1.01 0.05; Cu(s) 2.13 -1.30 -0.09; Cu(s) 4.91 -1.26 0.04; Cu(s) 3.52 0.96 0.09; Cu(s) 3.49 -3.48 0.14"}, "run_times": ["a search for a fragment's poses with the learned potential PET-MAD (79 atoms): 751 s on 16 vCPUs (Intel Xeon).", "relaxations with a learned potential, and not DFT (79 atoms): 45 s on one shared H100.", "rev-vdW-DF2 relaxation of a slab, 6 runs (64 to 79 atoms): 33 to 588 s each on 16 vCPUs (AMD EPYC, Intel Xeon).", "rev-vdW-DF2 single point on a slab, with a search for lower electronic states, 3 runs (64 to 79 atoms): 61 to 339 s each on 16 vCPUs (AMD EPYC, Intel Xeon).", "r²SCAN+rVV10 single point on a slab, with a search for lower electronic states, 2 runs (64 to 79 atoms): 156 to 241 s each on 16 vCPUs (AMD EPYC).", "optB88-vdW single point on a slab, with a search for lower electronic states, 2 runs (64 to 79 atoms): 51 to 122 s each on 16 vCPUs (AMD EPYC).", "RPBE single point on a slab, with a search for lower electronic states, 2 runs (64 to 79 atoms): 42 to 70 s each on 16 vCPUs (AMD EPYC, Intel Xeon).", "rev-vdW-DF2 force constants of an adsorbate by finite differences in the DFT code, 3 runs (79 atoms): 434 to 578 s each on 16 vCPUs (AMD EPYC)."]}